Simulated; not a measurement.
{"formula": "Ce5PaN6", "space_group": "C2/m", "property": "relaxed structure and formation energy", "method": {"name": "r²SCAN", "program": "dft", "known_error": "On compounds of Pa to Cm in our tests, with or without rVV10, it missed over 50 measured formation enthalpies by 0.07 to 0.08 eV per atom and 147 volumes by 2.2% on average. Its competing phases and elements may have used any of our builds. Put on one zero, their energies agreed within 0.13 meV per atom in nine of ten, but about one magnetic run in fifty ended in another state."}, "notes": ["A learned potential took the relaxation's first steps, and DFT finished it. No distortion of lower symmetry was looked for, except any that an order of spins or orbitals brings, so the crystal may be unstable against one.", "The values with spin–orbit coupling rest on a further run, with no atom moved and the spins started along c. All the others leave it out. With Pa to Cm we haven't tested the coupling's effect on the formation energy against measurement, and it can differ much between functionals and between programs.", "The hull is built from a list of measured and predicted phases of these elements, in the same method. Most of those were relaxed by a learned potential and then loosely by DFT, which in a few left the potential's cell as it was.", "In our tests the cohesive energies of Th to Cm missed by up to 1 eV per atom.", "The states at the Fermi level are averaged over about 0.1 eV.", "A label such as Ce1 counts that element's sites, in the structure's order.", "The formation energy is relative to fcc Ce, tetragonal Pa and N₂ molecules.", "Our list of phases has no other structure of this formula, so none was compared.", "Few compounds of Pa have been made, so a missing competing phase is likelier than usual.", "r²SCAN leaves the 4f electron of trivalent Ce at the Fermi level, which can make an insulator a metal. A partly filled 4f shell has several states in r²SCAN, and a calculation can end in one that is up to 0.1 eV per atom above the lowest.", "Protactinium has no stable isotope, so this crystal is radioactive.", "DFT can miss strong correlation in the 5f bands of protactinium, so the real states at the Fermi level may be quite different.", "r²SCAN can give a metal moments that are too large, or that the real one lacks, and can choose the wrong order.", "The moment on Ce is the spin alone, without the orbital moment, which opposes the spin and is usually larger."], "caution": "Some of these results are doubtful; see the notes after them.", "values": {"formation_energy_eV_per_atom": -1.745, "energy_above_hull_meV_per_atom": 0, "cohesive_energy_eV_per_atom": 6.33, "band_gap_eV": 0.0, "states_at_fermi_level_per_eV_per_atom": 0.69, "unenhanced_sommerfeld_coefficient_mJ_per_K2_per_mol_of_atoms": 1.62, "density_g_per_cm3": 8.63, "volume_Å3_per_atom": 16.28, "magnetic_order": "antiferromagnetic", "kind_of_order_is_decided_in_this_method": false, "net_moment_μB_per_formula_unit": 0.0, "formation_energy_with_spin_orbit_eV_per_atom": -1.753, "band_gap_with_spin_orbit_eV": 0.0, "states_at_fermi_level_with_spin_orbit_per_eV_per_atom": 0.71, "dimensions_of_bonding": 3, "is_polar": false, "nearest_neighbours_Å": {"Pa–N": 2.38, "Ce–N": 2.54}, "neighbours": {"Ce1": "6 N (4 at 2.54 and 2 at 2.67 Å), 10 Ce (2 at 3.57, 4 at 3.58 and 4 at 3.59 Å) and 2 Pa at 3.59 Å [CeN₆ octahedron, angles 83 to 97°]", "Ce2": "6 N (4 at 2.54 and 2 at 2.68 Å), 10 Ce at 3.57 to 3.61 Å and 2 Pa at 3.59 Å [CeN₆ octahedron, angles 83 to 94°]", "Ce3": "6 N (4 at 2.54 and 2 at 2.55 Å), 9 Ce (5 at 3.58 and 4 at 3.59 Å) and 3 Pa (2 at 3.58 and 1 at 3.59 Å) [CeN₆ octahedron, angles 83 to 93°]", "Pa": "6 N (4 at 2.38 and 2 at 2.40 Å) and 12 Ce (4 at 3.58 and 8 at 3.59 Å) [PaN₆ octahedron]", "N1": "1 Pa at 2.40 Å and 5 Ce (2 at 2.54, 2 at 2.55 and 1 at 2.67 Å)", "N2": "1 Pa at 2.38 Å and 5 Ce (4 at 2.54 and 1 at 2.68 Å)"}, "lowest_mixture_of_other_formulas": [{"formula": "Ce3PaN4", "space_group": "Cmmm", "share_of_atoms": 0.667, "formation_energy_eV_per_atom": -1.755, "structure_is_from": "Alexandria"}, {"formula": "CeN", "space_group": "Fm-3m", "share_of_atoms": 0.333, "formation_energy_eV_per_atom": -1.7, "structure_is_from": "the Materials Project"}], "energy_above_that_mixture_meV_per_atom": -8}, "structure": {"cell": {"a": 6.212, "b": 10.751, "c": 6.205, "beta": 109.46}, "sites": [["Ce", "2a", 0, 0, 0], ["Ce", "4g", 0, 0.3319, 0], ["Ce", "4h", 0, 0.1663, 0.5], ["Pa", "2d", 0, 0.5, 0.5], ["N", "4i", 0.2663, 0, 0.7391], ["N", "8j", 0.2348, 0.3436, 0.7353]], "relaxed_in": "r²SCAN", "before_relaxation": {"source": "a calculated one from the Alexandria database", "space_group": "C2/m", "cell": {"a": 6.165, "b": 10.672, "c": 6.162, "beta": 109.48}, "sites": [["Ce", "2a", 0, 0, 0], ["Ce", "4g", 0, 0.3316, 0], ["Ce", "4h", 0, 0.1663, 0.5], ["Pa", "2d", 0, 0.5, 0.5], ["N", "4i", 0.2626, 0, 0.7416], ["N", "8j", 0.2384, 0.341, 0.7389]]}}, "notes_on_the_results": {"notes": ["Through their 6 N, Ce1 and Ce2 each share edges with 10 Ce and 2 Pa, and corners with 4 Ce (Ce–N–Ce 173 to 174°) and 2 Pa. Through its 6 N, Ce3 shares edges with 9 Ce and 3 Pa, and corners with 6 Ce (Ce–N–Ce 173 to 174°). Through its 6 N, Pa shares edges with 12 Ce, and corners with 6 Ce.", "The relaxed crystal is itself among the listed phases, one from Alexandria.", "The magnetic order is undecided, since the lowest states are too close to rank with confidence."]}, "run_times": {"relaxation_and_ground_state": ["The learned potential PET-MAD, first guess at the structure, which DFT may not use (12 atoms): 17 s on 4 vCPUs (Intel Xeon).", "r²SCAN single point, 2 runs (12 atoms): 21 s (192 k-points, light settings) and 25 s (60 k-points, spin-polarised) on 4 vCPUs (Intel Xeon).", "r²SCAN single point, 36 runs (spin-polarised): from 10 s (12 atoms, 192 k-points, light settings) to 87 s (24 atoms, 96 k-points, light settings) on 16 vCPUs, summing to 25 min.", "r²SCAN relaxation, 2 runs (spin-polarised): 40 s (12 atoms, 6×6×6 k-mesh, 6 steps) and 3.2 min (24 atoms, 256 k-points, 4 steps) on 16 vCPUs (Intel Xeon).", "r²SCAN single point with band energies (24 atoms, 256 k-points, bands at 200 k-points, spin-polarised): 2.0 min on 16 vCPUs (Intel Xeon).", "r²SCAN single point with density of states (24 atoms, 48 k-points, 384-point k-mesh for the density of states, spin-polarised): 54 s on 16 vCPUs (Intel Xeon).", "r²SCAN+SOC single point with density of states (24 atoms, 48 k-points, 384-point k-mesh for the density of states): 3.1 min on 16 vCPUs (Intel Xeon).", "Together these used 9.3 vCPU-hours."]}}